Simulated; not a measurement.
{"formula": "BaIn2P2", "space_group": "P2/m", "property": "band gap", "method": {"name": "HSE06, without phonons or spin–orbit coupling, but for the values that name the coupling", "program": "dft", "known_error": "In our tests on 150 semiconductors to which it gave 1 to 4 eV, HSE06 missed the measured gap by 0.3 eV on average, and was up to about 1 eV too narrow in ionic ones."}, "notes": ["Coordinates of k are in the reciprocal axes of the conventional cell."], "structure": {"cell": {"a": 10.124, "b": 4.18, "c": 13.062, "beta": 96.04}, "sites": [["Ba", "1a", 0, 0, 0], ["Ba", "1g", 0.5, 0, 0.5], ["Ba", "2n", 0.182, 0.5, 0.2883], ["In", "2m", 0.119, 0, 0.5715], ["In", "2m", 0.3914, 0, 0.0594], ["In", "2n", 0.2043, 0.5, 0.8351], ["In", "2n", 0.4182, 0.5, 0.7253], ["P", "2m", 0.0608, 0, 0.7647], ["P", "2m", 0.4246, 0, 0.2612], ["P", "2n", 0.2332, 0.5, 0.0349], ["P", "2n", 0.2717, 0.5, 0.5423]], "relaxed_in": "r²SCAN+rVV10", "starting_structure": "a calculated one from the Open Quantum Materials Database"}, "values": {"band_gap_eV": 1.19, "gap_type": "direct", "valence_top_at": "zone-boundary point k = (0.5, 0, −0.5)", "conduction_bottom_at": "zone-boundary point k = (0.5, 0, −0.5)", "least_direct_gap_eV": 1.19, "band_gap_with_spin_orbit_eV": 1.19}, "ground_state": {"method": "r²SCAN+rVV10", "program": "dft", "energy_above_hull_meV_per_atom": 0, "band_gap_eV": 0.91, "magnetic_order": "none"}, "notes_on_the_results": {"notes": ["Spin–orbit coupling doesn't change the gap in r²SCAN on this structure, and so is taken not to change HSE06's."]}, "run_times": {"this_property": ["HSE06 single point with band energies (20 atoms, 30 k-points, bands at 6 k-points): 59 s on 32 vCPUs (Intel Xeon).", "r²SCAN single point (20 atoms, 20 k-points): 29 s on 4 vCPUs (Intel Xeon).", "r²SCAN single point (20 atoms, 72 k-points): 12 s on 16 vCPUs (Intel Xeon).", "r²SCAN single point with band energies, 2 runs (20 atoms, 20 k-points): 13 s (bands at 24 k-points) and 21 s (bands at 55 k-points) on 16 vCPUs (Intel Xeon).", "r²SCAN+SOC single point with band energies (20 atoms, 20 k-points, with a search for the band edges over many further k-points): 48 s on 16 vCPUs (Intel Xeon).", "Together these used 58 vCPU-minutes.", "Of these, the runs added for a study of the band edges with spin–orbit coupling (methods run: r²SCAN, r²SCAN+SOC) used 27 vCPU-minutes.", "A calculation may also rest on runs that weren't added for it."]}}